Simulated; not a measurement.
{"formula": "Cu2ZnSiS4", "space_group": "Pc", "property": "orbital make-up of the electronic states", "method": {"name": "r²SCAN, with Löwdin's projections of the states", "program": "our DFT code", "known_error": "In our tests on 61 crystals, our DFT code and VASP agreed within 0.05 eV on a centre and 1 point on a share nine times in ten, but another choice of orbitals often changes a share by 10 to 60% of itself, and typically moves a centre by 0.1 eV, or by 0.3 for an early metal's d and 0.7 for a metal's p."}, "notes": ["Our DFT code projects the states on free atoms' orbitals, made orthogonal by Löwdin's method, and our own script averages over energy, so counts and shares are approximate.", "A shell's centre is the mean energy of the middle 80% of its filled states, over all its element's atoms, and its marks are the means around their 10% and 90% points. Its count includes its share of the bonds, so a formally empty shell has one too.", "In our tests against measurement (in arXiv:1505.05245 and arXiv:2007.11150), r²SCAN put the d states of Zn and Cd 1.6 to 3.2 eV too high.", "Energies are from the valence-band top, and states are counted down to −12 eV, or −17 for Zn 3d, Si 3p and S 3p. A shell may have gaps between its marks, so its centre is a mean and needn't be a level. Weight in a distant band can pull a mark far out, and the centre too.", "The shares of the highest filled and the lowest empty state are means over any states that are degenerate with them. Those within 0.3 eV can differ, since a flatter band nearby can outweigh that state.", "The remaining notes are on the crystal's structure and ground state.", "r²SCAN puts Cu's and Ag's filled d levels too high, so such a compound's gap is typically 0.6 to 1.1 eV too narrow, and can close."], "caution": "Some of these results are doubtful; see the notes after them.", "values": {"filled_shells": {"Cu 3d": {"electrons_per_atom": 9.8, "centre_eV": -1.62, "lower_mark_eV": -3.7, "upper_mark_eV": -0.6}, "Zn 3d": {"electrons_per_atom": 10.0, "centre_eV": -7.32, "lower_mark_eV": -7.5, "upper_mark_eV": -6.3}, "Si 3p": {"electrons_per_atom": 2.2, "centre_eV": null, "lower_mark_eV": null, "upper_mark_eV": -2.8}, "S 3p": {"electrons_per_atom": 4.9, "centre_eV": -4.23, "lower_mark_eV": -7.0, "upper_mark_eV": -1.1}}, "shares_within_0.3_eV_of_the_valence_band_top_percent": {"Cu 3d": 55, "S 3p": 40, "Si 3p": 1, "Zn 3d": 1, "the rest": 4}, "shares_within_0.3_eV_of_the_conduction_band_bottom_percent": {"S 3p": 19, "Si 3p": 10, "Cu 3d": 3, "the rest": 68}, "shares_of_the_highest_filled_state_percent": {"Cu 3d": 52, "S 3p": 44, "Zn 3d": 1, "the rest": 4}, "shares_of_the_lowest_empty_state_percent": {"S 3p": 7, "Cu 3d": 1, "Si 3p": 1, "the rest": 91}}, "structure": {"cell": {"a": 6.111, "b": 6.368, "c": 9.575, "beta": 129.64}, "sites": [["Cu", "2a", 0, 0.154, 0], ["Cu", "2a", 0.2452, 0.3287, 0.7503], ["Zn", "2a", 0.7465, 0.3254, 0.2463], ["Si", "2a", 0.5031, 0.1733, 0.4987], ["S", "2a", 0.1562, 0.1751, 0.503], ["S", "2a", 0.376, 0.3298, 0.2584], ["S", "2a", 0.6206, 0.1424, 0.9944], ["S", "2a", 0.8623, 0.3262, 0.7395]], "relaxed_in": "r²SCAN", "starting_structure": "a calculated one from the Materials Project"}, "ground_state": {"method": "r²SCAN", "program": "our DFT code", "energy_above_hull_meV_per_atom": 0, "magnetic_order": "none"}, "notes_on_the_results": {"notes": ["Part of Si 3p lies far down, among the s bands, which pull its lower mark down to −14.2 eV, and can pull its centre too, which comes out at −7.94 eV, so neither is given as a value.", "The rest of the states lies in shells that aren't named, such as most elements' outer s, or in no orbital, as between the atoms. At the conduction-band bottom it is so large that the named shells are a poor description. Most metals' empty p shells aren't projected on, so their neighbours' counts and shares take in part of that weight."]}, "run_times": {"this_property": ["Our DFT code, r²SCAN single point with density of states (16 atoms, 4×4×4 k-mesh, 648-point k-mesh for the density of states): 63 s on 16 vCPUs (AMD EPYC)."]}}